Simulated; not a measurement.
{"formula": "C26H24CoF2N8O10", "space_group": "P-1", "property": "Bader charges", "method": {"name": "r²SCAN+rVV10, with Bader's analysis of the density", "program": "our DFT code", "known_error": "In our tests on over 100 crystals, our DFT code's and VASP's mean charges of an element differed by 0.01 e in the median, and by about 0.3 e at most, in perchlorates, where our DFT code's match a calculation with all the electrons."}, "notes": ["Sites are numbered by element in the order of the structure's list, and are given only where an element's atoms differ by 0.05 e or more.", "A Bader charge is not an oxidation state: in a salt it's usually smaller, and in an alloy it also counts how the atoms share the space.", "Our own script averages the atoms' charges, and gives any maximum of the density on a bond between two like atoms of a non-metal or metalloid to those atoms.", "The remaining notes are on the crystal's structure and ground state.", "Without a U, the gap in r²SCAN+rVV10 of a compound with moments on an open d shell can be several times too narrow.", "r²SCAN+rVV10 can choose the wrong magnetic order, or give one to a crystal that really has none."], "caution": "The crystal's structure or ground state is in some doubt; see the notes after the results.", "values": {"mean_charges_e": {"Co": 1.45, "C": 0.64, "O": -1.26, "N": -1.32, "H": 0.27, "F": -0.68}, "charges_of_unlike_sites_e": {"C1": 1.11, "C2": 0.4, "C3": 1.47, "C4": 1.98, "C5": -0.01, "C6": 0.37, "C7": 0.55, "C8": -0.04, "C9": 1.79, "C10": -0.01, "C11": -0.04, "C12": 0.51, "C13": 0.3, "N1": -1.3, "N2": -1.31, "N3": -1.37, "N4": -1.3, "H1": 0.19, "H2": 0.52, "H3": 0.53, "H4": 0.09, "H5": 0.63, "H6": 0.09, "H7": 0.07, "H8": 0.64, "H9": 0.1, "H10": 0.04, "H11": 0.2, "H12": 0.11}, "mean_basin_volumes_Å3": {"Co": 9.3, "C": 8.4, "O": 16.8, "N": 12.8, "H": 4.6, "F": 16.5}}, "structure": {"cell": {"a": 7.234, "b": 8.212, "c": 11.84, "alpha": 88.12, "beta": 87.14, "gamma": 68.9}, "sites": [["Co", "1a", 0, 0, 0], ["C", "2i", 0.0926, 0.0507, 0.2381], ["C", "2i", 0.1717, 0.773, 0.2204], ["C", "2i", 0.1812, 0.2621, 0.5722], ["C", "2i", 0.2153, 0.424, 0.7368], ["C", "2i", 0.2139, 0.6035, 0.1829], ["C", "2i", 0.2134, 0.8017, 0.3316], ["C", "2i", 0.2961, 0.107, 0.6315], ["C", "2i", 0.3001, 0.4676, 0.2582], ["C", "2i", 0.3041, 0.1925, 0.9946], ["C", "2i", 0.2983, 0.6656, 0.4077], ["C", "2i", 0.3419, 0.4981, 0.3684], ["C", "2i", 0.3619, 0.1119, 0.7353], ["C", "2i", 0.403, 0.2648, 0.8985], ["O", "2i", 0.1145, 0.266, 0.4773], ["O", "2i", 0.1438, 0.1745, 0.9758], ["O", "2i", 0.1786, 0.5652, 0.7813], ["O", "2i", 0.2555, 0.7869, 0.9368], ["O", "2i", 0.3961, 0.1591, 0.0847], ["N", "2i", 0.0972, 0.9327, 0.164], ["N", "2i", 0.1514, 0.4122, 0.6306], ["N", "2i", 0.158, 0.9802, 0.3396], ["N", "2i", 0.3235, 0.2671, 0.7873], ["H", "2i", 0.0432, 0.1894, 0.2217], ["H", "2i", 0.063, 0.5278, 0.5943], ["H", "2i", 0.1629, 0.0539, 0.4065], ["H", "2i", 0.1802, 0.5813, 0.098], ["H", "2i", 0.2433, 0.708, 0.8808], ["H", "2i", 0.3337, 0.3349, 0.2313], ["H", "2i", 0.324, 0.6894, 0.4938], ["H", "2i", 0.3837, 0.803, 0.9224], ["H", "2i", 0.3904, 0.3973, 0.9174], ["H", "2i", 0.4068, 0.3875, 0.4242], ["H", "2i", 0.4498, -0.0038, 0.782], ["H", "2i", 0.4405, 0.8162, 0.1058], ["F", "2i", 0.3357, 0.9544, 0.5791]], "relaxed_in": "r²SCAN+rVV10", "starting_structure": "a measured one from the Crystallography Open Database"}, "ground_state": {"method": "r²SCAN+rVV10", "program": "our DFT code", "energy_above_hull_meV_per_atom": 197, "magnetic_order": "ferromagnetic", "kind_of_order_is_decided_in_this_method": false}, "notes_on_the_results": {"notes": ["The basins leave out 2% of the cell, where the density is under 0.001 electrons per bohr³.", "The remaining notes are on the crystal's structure and ground state.", "Its volume ends 6% smaller than in the measured structure from which it began. The calculation leaves out thermal and zero-point expansion.", "The magnetic order is undecided, since the lowest states are too close to rank with confidence. The spins lie 7.2 Å or more apart and hardly couple, so they would be paramagnetic at all but the lowest temperatures."]}, "run_times": {"this_property": ["Our DFT code, r²SCAN+rVV10 single point with Bader charges (71 atoms, 80 k-points, spin-polarised): 3.9 min on 16 vCPUs (AMD EPYC)."]}}